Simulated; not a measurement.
{"formula": "Mn2Al", "space_group": "I4/mmm", "property": "magnetic ground state among collinear orders", "method": {"name": "r²SCAN", "program": "dft", "known_error": "On metals of V to Ni other than oxides and halides in our tests, it told rightly whether a magnet has a net moment or is an antiferromagnet in 82 of 96, made strong magnets' net moments 14% too large on average, and gave moments to 13 of 22 that have no magnetic order. Its competing phases and elements may have used one too. Put on one zero, their energies agreed within 0.13 meV per atom in nine of ten, but about one magnetic run in fifty ended in another state."}, "notes": ["The moments are spins alone, and a site's is that within a sphere whose radius is about 0.4 of its atom's shortest bond.", "r²SCAN can give a metal moments that are too large, or that the real one lacks, and can choose the wrong order.", "r²SCAN's large moments on Mn made several metals' volumes over 5% too large in our tests."], "caution": "Some of these results are doubtful; see the notes after them.", "values": {"magnetic_order": "antiferromagnetic", "kind_of_order_is_decided_in_this_method": true, "net_moment_μB_per_formula_unit": 0.0, "site_moments_μB": {"Mn": [3.12, -3.12]}, "list_of_orders": [{"order": "the ground state's order (spins opposed in all of the Mn–Mn pairs at 2.63 Å and all at 3.58 Å)", "energy_meV_per_magnetic_atom": -91}, {"order": "spins opposed in all of the Mn–Mn pairs at 2.63 Å and none at 3.58 Å", "energy_meV_per_magnetic_atom": -31}, {"order": "spins opposed in half of the Mn–Mn pairs at 2.63 Å and none at 3.58 Å", "energy_meV_per_magnetic_atom": -16.9}, {"order": "parallel spins", "energy_meV_per_magnetic_atom": 0}]}, "structure": {"cell": {"a": 2.751, "c": 10.715}, "sites": [["Mn", "4e", 0, 0, 0.3328], ["Al", "2a", 0, 0, 0]], "relaxed_in": "r²SCAN", "starting_structure": "a calculated one from the Open Quantum Materials Database"}, "ground_state": {"method": "r²SCAN", "program": "dft", "energy_above_hull_meV_per_atom": 38}, "notes_on_the_results": {"notes": ["By their coarse meshes of k-points, the list's energies can be several meV off.", "The crystal's relaxation moved far from the starting structure.", "Spins are opposed in all of the Mn–Mn pairs at 2.63 Å and in none at 2.75 Å. The spins form alternating (001) layers, 1.8 to 3.6 Å apart.", "This is the lowest state found from 29 collinear starts. The list's distances and energies, per Mn, are from rougher runs with fewer k-points, on one structure close to the final one. With the two compared states relaxed and with the full k-points, this state lies 41 meV per Mn below parallel spins. The list leaves out further states, from +70 up."]}}